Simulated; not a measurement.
{"formula": "BiZn2ScO6", "space_group": "R3", "property": "second-order optical susceptibility", "method": {"name": "r²SCAN perturbation theory to third order, for the electrons at low frequency with the ions held", "program": "The DFT code, with our own scripts for the figures over directions", "known_error": "In our tests on 17 crystals with gaps over 1.5 eV in r²SCAN, a main entry was typically 15% from the one measured with infrared light and at worst 3 times it, in NaNO₂, and small entries were far rougher."}, "notes": ["The response has local fields but no excitons, and keeps r²SCAN's own gap, which is about 1.8 eV on its k-mesh, though a mesh can miss the band edges.", "d is half of χ⁽²⁾, in Voigt's notation with x along a and z along c. Symmetry, and Kleinman's at low frequency, gives the entries that aren't listed, and all change sign in the inverted crystal.", "A powder's d is Kurtz and Perry's root mean square over orientations, which ignores phase matching. The largest d is a size, without its sign.", "r²SCAN can make the gap of an oxide of Zn far too narrow and the electrons' response too large, as in our tests it made ZnO's d₃₃ three times what Zu et al. (arXiv:2304.14532) measured.", "Where a cation has a lone pair, as Pb, Bi and Sn can, r²SCAN can greatly overstate the polar distortion, as it did in PbTiO₃ and Sn₂P₂S₆.", "The tests that give the known error had no compound of Bi.", "The values leave out spin–orbit coupling.", "The remaining notes are on the crystal's structure and ground state.", "The gap of an oxide of Zn, Cd, In or tetravalent Sn in r²SCAN is often half the real one."], "structure": {"cell": {"a": 5.319, "c": 14.277}, "sites": [["Bi", "3a", 0, 0, 0], ["Zn", "3a", 0, 0, 0.2152], ["Zn", "3a", 0, 0, 0.7145], ["Sc", "3a", 0, 0, 0.497], ["O", "9b", 0.0047, 0.3064, 0.5977], ["O", "9b", 0.0034, 0.6976, 0.0974]], "relaxed_in": "r²SCAN", "starting_structure": "a calculated one from the Alexandria database"}, "values": {"powder_d_pm_per_V": 8.74, "largest_d_with_pump_and_harmonic_polarised_alike_pm_per_V": 12.1, "light_polarised_for_that_d": "at θ = 60° from z and φ = −40° from x", "d_pm_per_V": {"d31": -8.67, "d22": -3.5, "d33": 2.13, "d11": 2.07}, "refractive_indices_for_light_polarised": {"across c": 2.259, "along c": 2.217}, "miller_ratio_pm_per_V": 0.133}, "ground_state": {"method": "r²SCAN", "program": "dft", "energy_above_hull_meV_per_atom": 32, "magnetic_order": "none"}, "notes_on_the_results": {"notes": ["Miller's ratio is the powder's d over the cube of the mean linear susceptibility. The run bounds its own numerical error at 0.01 pm/V in an entry of d."]}, "run_times": {"this_property": ["r²SCAN DFPT Raman tensors and χ⁽²⁾ with their ground state (10 atoms, 5×5×5 k-mesh, further k-points of its own for the field's response): 2.5 min on 16 vCPUs (Intel Xeon)."]}}